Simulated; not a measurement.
{"formula": "Cu5Zn4Ga", "space_group": "P4/mmm", "property": "electric field gradients and quadrupole couplings", "method": {"name": "r²SCAN", "program": "dft", "known_error": "In our tests on 74 crystals, 83 quadrupole couplings of various elements lay typically 10% from the measured ones, and within 25% four times in five, though small ones can be far off."}, "caution": "Some of these results are doubtful; see the notes after them.", "structure": {"cell": {"a": 2.923, "c": 14.724}, "sites": [["Cu", "1a", 0, 0, 0], ["Cu", "2g", 0, 0, 0.1983], ["Cu", "2g", 0, 0, 0.3973], ["Zn", "2h", 0.5, 0.5, 0.0989], ["Zn", "2h", 0.5, 0.5, 0.2961], ["Ga", "1d", 0.5, 0.5, 0.5]], "relaxed_in": "r²SCAN", "starting_structure": "a calculated one from the Alexandria database"}, "values": {"sites": null}, "ground_state": {"method": "r²SCAN", "program": "dft", "energy_above_hull_meV_per_atom": 27, "magnetic_order": "none"}, "notes_on_the_results": {"notes": ["The gradients are for atoms at rest. Vzz is the tensor's principal value of largest size, in 10²¹ V/m², and η its asymmetry. C_Q is the size of eQVzz/h, for ⁶³Cu, which has spin 3/2 and Q = −220 mb (Stone, IAEA, INDC(NDS)-0833, 2021). A site's number counts its element's sites in the structure's order. None is given as a value, since a gradient at Cu didn't settle.", "The gradient at Cu1 didn't settle, since its Vzz of about +0.07 changes by 0.07 on a coarser mesh of k-points.", "At Cu2, Vzz = +0.142 along c and η = 0, so ⁶³Cu has C_Q = 0.755 MHz and its NQR line at 0.377 MHz. A coarser mesh of k-points changes it by 8%.", "The gradient at Cu3 didn't settle, since its Vzz of about −0.08 changes by 0.08 on a coarser mesh of k-points.", "By Löwdin's projections, Cu2's d orbitals hold 9.82 electrons, and dxy + dx²−y² − (dxz + dyz)/2 − dz² is 0.00, with z along the axis of Vzz. These counts move charge from anions to cations, so they compare only between sites with like neighbours, and to about 0.03 electron. A positive imbalance makes Vzz more positive, but uneven p orbitals, which aren't counted, often outweigh it.", "Vzz at other sites: Zn1 +0.02, Zn2 +0.84, Ga −2.06. Vzz at Zn1 is unsure, since it changes much with the k-points.", "At another element's site that isn't called unsure, a coarser mesh of k-points may change the gradient by up to a quarter, or by 0.04 × 10²¹ V/m² where it is small."]}, "run_times": {"this_property": ["r²SCAN single point with electric field gradients (10 atoms, 3,136 k-points): 29 s on 16 vCPUs (AMD EPYC).", "r²SCAN single point with electric field gradients (10 atoms, 1,350 k-points): 50 s on 4 vCPUs (AMD EPYC).", "r²SCAN single point (10 atoms, 676 k-points): 36 s on 4 vCPUs (AMD EPYC).", "Together these used 13 vCPU-minutes."]}}